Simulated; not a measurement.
{"formula": "Sr8Ga2Sn", "space_group": "C2/m", "property": "magnetic moments under pressure", "method": {"name": "r²SCAN, from cells of slightly less and more volume with the shape and atoms relaxed, at 0 K", "program": "dft", "known_error": "In our tests of r²SCAN on three strongly magnetic metals, the net moment's fall with pressure was within 12% of the measured one in two of them, but three times too small in YFe₂, and in 29 crystals whose d ln m/d ln V was 1 or more, another meta-GGA found no magnetic order in half, and typically differed by a factor of two in the rest."}, "notes": ["The values leave out spin–orbit coupling."], "caution": "The crystal's structure or ground state is in some doubt; see the notes after the results.", "values": {"log_moment_slope_with_log_volume": 0.6, "hydrostatic_bulk_modulus_GPa": 18.6}, "structure": {"cell": {"a": 20.242, "b": 5.641, "c": 7.967, "beta": 108.71}, "sites": [["Sr", "4i", 0.0965, 0, 0.4511], ["Sr", "4i", 0.1717, 0, 0.9668], ["Sr", "4i", 0.295, 0, 0.6807], ["Sr", "4i", 0.4658, 0, 0.209], ["Ga", "4i", 0.3175, 0, 0.2991], ["Sn", "2a", 0, 0, 0]], "relaxed_in": "r²SCAN", "starting_structure": "a calculated one from the Alexandria database"}, "ground_state": {"method": "r²SCAN", "program": "dft", "energy_above_hull_meV_per_atom": 41, "magnetic_order": "ferromagnetic", "kind_of_order_is_decided_in_this_method": false}, "notes_on_the_results": {"notes": ["With 2% less and more volume (steps of 0.02 in ln V), and the shape and atoms relaxed, in the same magnetic order, the pressure changes by +0.39 and −0.35 GPa, which is a bulk modulus of 18.6 GPa. Each 1% of volume changes a by 0.50%, b by 0.19% and c by 0.14%, and the angles too.", "The integral of the spin density's size, which is 0.27 μB per atom, changes by −1.38% when squeezed and by +1.02% when stretched, so d ln m/d ln V is 0.60. The net moment changes by −0.001 and −0.001 μB per formula unit.", "The remaining notes are on the crystal's structure and ground state.", "DFT often gives a metal weak moments that the real one lacks, so this one's may not be real."]}, "run_times": {"this_property": ["r²SCAN relaxation in a fixed cell, 7 runs (11 atoms, 243 k-points, spin-polarised): from 81 s to 2.1 min (both of those: 3 steps) on 16 vCPUs (Intel Xeon), summing to 11 min."]}}